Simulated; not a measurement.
{"formula": "Mg4TeSe3", "space_group": "R3m", "property": "Seebeck coefficient against doping and temperature", "of": {"carriers": "holes"}, "method": {"name": "Boltzmann equation at a constant relaxation time, on HSE06's bands with spin–orbit coupling, as our own script fitted them to its levels and r²SCAN's", "program": "The DFT code and BoltzTraP2 26.3.1", "known_error": "In our only tests with gaps over 1 eV in r²SCAN, on three oxides and TiCoSb, whose gaps reach 2.2 eV, it fell short of all 14 measured coefficients, typically by a third. Our checks add no k-points between the lines that a note describes, so a value can occasionally be off by several times what they show, above all where many bands cross near an edge, as in a supercell."}, "notes": ["Each mass is that of one parabolic band with as many holes and the same conductivity or Seebeck coefficient.", "While one sign of carrier conducts, the coefficient depends on how the relaxation time changes with energy, and not on its length. The second set of values has scattering in proportion to the density of states, which in doped crystals missed measurements by more, nearly always falling short, and sometimes had the wrong sign.", "The highest power factor is sought among the dopings of 10¹⁷ to 10²¹ per cm³ that give the coefficient the carriers' own sign, and leave the Fermi level within 0.5 eV of the gap.", "Doping only moves the Fermi level in the static crystal's bands, which is crude at 10²¹ per cm³. Phonon drag and polarons are left out, and whether the crystal can be so doped or so heated isn't calculated.", "The remaining notes are on the crystal's structure and ground state.", "The gap in r²SCAN+rVV10 is typically 20 to 30% too narrow, by our tests.", "With spin–orbit coupling a gap in r²SCAN+rVV10 is usually too narrow, so it needn't be nearer the real one than the gap without."], "caution": "Some of these results are doubtful; see the notes after them.", "values": {"net_doping_per_cm3": [1e+18, 1e+19, 1e+20, 1e+21], "seebeck_coefficient_microvolt_per_K": {"300 K": [446, 248, 67, 20], "600 K": [508, 310, 118, 43], "900 K": [548, 350, 158, 65]}, "seebeck_coefficient_with_scattering_by_density_of_states_microvolt_per_K": {"300 K": [435, 237, 51, -4], "600 K": [488, 289, 93, 2], "900 K": [520, 321, 124, 9]}, "seebeck_coefficient_by_axis_microvolt_per_K": {"a": {"300 K": [446, 248, 67, 20], "600 K": [508, 310, 118, 43], "900 K": [548, 350, 158, 64]}, "c": {"300 K": [null, null, null, null], "600 K": [null, null, null, null], "900 K": [null, null, null, null]}}, "conductivity_over_relaxation_time_1e18_per_ohm_m_s": {"300 K": [0.053, 0.52, 4.4, 18], "600 K": [0.046, 0.45, 4.0, 18], "900 K": [0.039, 0.39, 3.5, 19]}, "conductivity_over_relaxation_time_by_axis_1e18_per_ohm_m_s": {"a": {"300 K": [0.079, 0.78, 6.7, 27], "600 K": [0.068, 0.68, 5.9, 27], "900 K": [0.059, 0.58, 5.2, 28]}, "c": {"300 K": [null, null, null, null], "600 K": [null, null, null, null], "900 K": [null, null, null, null]}}, "fermi_level_below_the_valence_band_top_eV": {"300 K": [-0.08, -0.02, 0.09, 0.5], "600 K": [-0.21, -0.08, 0.08, 0.49], "900 K": [-0.35, -0.17, 0.05, 0.48]}, "conductivity_mass_in_electron_masses": {"300 K": [0.53, 0.54, 0.63, 1.6], "600 K": [0.62, 0.63, 0.71, 1.5], "900 K": [0.72, 0.72, 0.81, 1.5]}, "seebeck_mass_in_electron_masses": {"300 K": [0.69, 0.67, 0.5, 0.66], "600 K": [0.56, 0.55, 0.48, 0.72], "900 K": [0.51, 0.5, 0.47, 0.73]}, "highest_power_factor_over_relaxation_time_1e10_W_per_m_K2_s": {"300 K": 3.7, "600 K": 6.4, "900 K": 8.8}, "doping_at_that_power_factor_per_cm3": {"300 K": 2e+19, "600 K": 5e+19, "900 K": 8e+19}, "seebeck_coefficient_at_that_power_factor_microvolt_per_K": {"300 K": 174, "600 K": 176, "900 K": 176}, "gap_of_these_bands_eV": 2.17}, "structure": {"cell": {"a": 4.278, "c": 42.019}, "sites": [["Mg", "3a", 0, 0, 0], ["Mg", "3a", 0, 0, 0.2403], ["Mg", "3a", 0, 0, 0.4936], ["Mg", "3a", 0, 0, 0.7467], ["Te", "3a", 0, 0, 0.3065], ["Se", "3a", 0, 0, 0.0611], ["Se", "3a", 0, 0, 0.5547], ["Se", "3a", 0, 0, 0.8078]], "relaxed_in": "r²SCAN+rVV10", "starting_structure": "a calculated one, made by putting other elements into a structure from the Materials Project or the Crystallography Open Database and relaxing it with the learned potential PET-OMat"}, "ground_state": {"method": "r²SCAN+rVV10", "program": "dft", "energy_above_hull_meV_per_atom": 38, "magnetic_order": "none"}, "notes_on_the_results": {"notes": ["The bands are r²SCAN's, corrected by a fit to HSE06's own levels at 42 k-points. Near the edges the fit misses a point that is left out of it by about 1 meV, on average.", "The bands have a gap of 2.17 eV, against a gap of 1.96 eV in r²SCAN with spin–orbit coupling.", "The sums count the calculated bands' states within 1.2 eV of the band edges, with BoltzTraP2's limit on the Fermi function's argument (fd._FD_XMAX) set to 60. For the second set, our script finds the mean squared velocity at each energy in bins of 0.005 meV, on up to eight randomly shifted k-meshes.", "BoltzTraP2 interpolated the bands from 325 k-points that symmetry leaves distinct, and misses further points near the edges by about 1 meV. The crystal's lattice planes lie up to 14.0 Å apart, so each k-point near a band edge was put on a line of 16 across the zone, at right angles to those planes. As a check, the sums were repeated with lines of half as many, and with a Fourier series that is smoother from one line to the next, each time with other random shifts. That changes the given tables of Seebeck coefficients and conductivities by 4% or less, with a coefficient's size taken as at least 86 μV/K and at most 500. Any that it changes by over 5%, or doesn't give, is null, as is an axis's coefficient wherever its conductivity is. So is any mass or power factor that rests on one, or itself changes by over 10%, or whose best doping isn't settled. The values along an axis are null wherever it conducts under 2% as well as the best, since the fit's errors of a few meV can exceed the bands' own dispersion along it.", "The values without an axis are for grains of all orientations side by side. It can conduct under 5% as well along c as it does at best, so the coefficient there is of little use."]}, "run_times": {"this_property": ["r²SCAN single point, 2 runs (8 atoms): 9 s (49 k-points) and 17 s (196 k-points) on 4 vCPUs (AMD EPYC).", "r²SCAN single point with band energies, 2 runs (8 atoms, 49 k-points): 11 s (bands at 8 k-points) and 24 s (bands at 41 k-points) on 4 vCPUs (AMD EPYC).", "r²SCAN+SOC single point with band energies, 5 runs (8 atoms, 49 k-points): from 42 s (bands at 27 k-points) to 3.5 min (bands at 134 k-points) on 16 vCPUs, summing to 9.0 min.", "r²SCAN+SOC single point with band energies (8 atoms, 49 k-points, bands at 4 k-points): 65 s on 4 vCPUs (AMD EPYC).", "Gaussian-process model of a hybrid's correction to the bands, 3 runs: 1 to 2 s each on 4 vCPUs (AMD EPYC), summing to 4 s.", "HSE06+SOC single point with band energies, 2 runs (8 atoms, 16 k-points, light settings): 4.7 min (bands at 21 k-points) and 6.9 min (bands at 17 k-points) on 16 vCPUs (AMD EPYC).", "BoltzTraP2, band interpolation and Boltzmann transport, 3 runs (8 atoms, 8 bands): from 16 s (173 irreducible k-points) to 27 s (325 irreducible k-points) on 4 vCPUs (AMD EPYC), summing to 69 s.", "Together these used 5.7 vCPU-hours."]}}